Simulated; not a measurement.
{"formula": "SrN", "space_group": "C2/m", "property": "refractive index and optical absorption", "method": {"name": "r²SCAN by independent particles, moved to HSE06's gap, without excitons, local fields, phonons or spin–orbit coupling", "program": "dft", "known_error": "We have no test on magnets, and in our tests on 54 other crystals with direct gaps over 1.2 eV, it missed the refractive index measured below the gap by 3% on average."}, "notes": ["In a magnet one shift for all transitions is crude, and those within an ion's own shell, which colour many such crystals, are missing. Local fields, which are strong in a molecule or a molecular ion, would lower the index most along its bonds, and can halve the birefringence.", "The onsets share the error of HSE06's gap. We have no test on such magnets, and in our tests on 44 magnetic insulators of 3d metals HSE06 missed the measured gap by 0.7 eV on average.", "The remaining notes are on the crystal's structure and ground state.", "r²SCAN can choose the wrong magnetic order, or give one to a crystal that really has none."], "caution": "Some of these results are doubtful; see the notes after them.", "structure": {"cell": {"a": 13.495, "b": 3.79, "c": 6.704, "beta": 94.39}, "sites": [["Sr", "4i", 0.144, 0, 0.4114], ["Sr", "4i", 0.3459, 0, 0.1121], ["N", "4i", 0.2545, 0, 0.7515], ["N", "4i", 0.4781, 0, 0.4156]], "relaxed_in": "r²SCAN", "starting_structure": "a measured one from the Crystallography Open Database"}, "values": {"refractive_index_at_long_wavelengths": 2.77, "electronic_permittivity": 7.66, "refractive_index_at_589_nm": 2.49, "refractive_index_at_589_nm_by_polarisation": {"along b": 2.06, "at 18° from c": 2.42, "at 22° from a": 2.96}, "birefringence_at_long_wavelengths": 0.393, "birefringence_at_589_nm": 0.907, "abbe_number": null, "onset_of_direct_absorption_at_1_per_μm_eV": 1.13, "onset_above_band_gap_eV": 0.15, "onset_of_direct_absorption_at_10_per_μm_eV": 1.25, "direct_absorption_at_589_nm_per_μm": 18, "efficiency_of_an_ideal_solar_cell_0.5_μm_thick_by_direct_absorption_percent": 27.1}, "ground_state": {"method": "r²SCAN", "program": "dft", "energy_above_hull_meV_per_atom": 0, "magnetic_order": "antiferromagnetic"}, "notes_on_the_results": {"notes": ["Every transition is moved up by 0.47 eV, which makes the least direct gap 1.13 eV, as in HSE06. The band gap in HSE06 is 0.97 eV, and without phonons nothing is absorbed between the two.", "The transition across r²SCAN's least direct gap is weak: its Kane energy 2|p|²/m is 0.34 eV, as a mean over polarisations. No transition at that point up to 3.0 eV higher has a mean Kane energy of 1 eV.", "Some polarisation reaches 1 per μm at 1.13 eV, and at 1.25 eV all of them do, a spread of 0.12 eV.", "Up to 8 eV, the mean ε₂, smoothed, has peaks of 8.8 at 1.4 eV, 6.0 at 2.5 eV and 3.8 at 4.7 eV.", "Light of 589 nm lies above the direct gap, so the index there is the real part of a complex one, which we haven't tested and which can change fast with the wavelength. The mean index rises by 0.2831 from 656 to 486 nm, for an Abbe number of 5.3, which doesn't count, since the crystal absorbs at or near those wavelengths.", "Sunlight (AM1.5G) offers 49.8 mA/cm² above the band gap of 0.97 eV, of which a film 500 nm thick on a mirror, with no reflection at its front, absorbs 43.3. With only the radiative loss of a perfect absorber with that gap, a film's efficiency would be 27.1%.", "The remaining notes are on the crystal's structure and ground state.", "Where a spin is spread over several atoms, as here, the gap in r²SCAN was typically about half of HSE06's in our tests."]}, "run_times": {"this_property": ["HSE06 single point with band energies (16 atoms, 3×3×3 k-mesh, bands at 7 k-points, spin-polarised): 3.1 min on 16 vCPUs (AMD EPYC).", "r²SCAN single point with independent-particle optics, 2 runs (16 atoms, 120 k-points, spin-polarised): 39 s (1 k-point for the optics, 64 empty bands) and 13 min (105 empty bands) on 16 vCPUs (AMD EPYC).", "Together these used 4.6 vCPU-hours."]}}